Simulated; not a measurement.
{"formula": "CsCm2Br6", "space_group": "P-31m", "property": "refractive index and optical absorption", "method": {"name": "r²SCAN+rVV10 by independent particles, moved to HSE06's gap, without excitons, local fields, phonons or spin–orbit coupling", "program": "dft", "known_error": "In our test on PbTe, whose gap spin–orbit coupling nearly closes, this method falsely made it a solar cell of 28% efficiency."}, "notes": ["The onsets share the error of HSE06's gap. We have no test on such magnets, and in our tests on four magnetic dioxides of actinides HSE06 missed the measured gap by 0.3 eV on average.", "The remaining notes are on the crystal's structure and ground state.", "Nearly all the compounds of Cm from which the hull is built are copies of like elements' compounds, so a missing competing phase is likelier than usual.", "r²SCAN+rVV10 can choose the wrong magnetic order, or give one to a crystal that really has none."], "caution": "Some of these results are doubtful; see the notes after them.", "structure": {"cell": {"a": 7.587, "c": 7.427}, "sites": [["Cs", "1a", 0, 0, 0], ["Cm", "2d", "1/3", "2/3", 0.5], ["Br", "6k", 0.3886, 0, 0.2672]], "relaxed_in": "r²SCAN+rVV10", "starting_structure": "a guess, made by putting other elements into a known structure and scaling its cell"}, "values": {"refractive_index_at_long_wavelengths": 2.17, "electronic_permittivity": 4.97, "refractive_index_at_589_nm": 1.79, "refractive_index_at_589_nm_by_polarisation": {"across c": 1.74, "along c": 1.9}, "birefringence_at_long_wavelengths": 1.086, "birefringence_at_589_nm": 0.256, "abbe_number": null, "onset_of_direct_absorption_at_1_per_μm_eV": 0.69, "onset_above_band_gap_eV": 0.0, "onset_of_direct_absorption_at_10_per_μm_eV": 0.69, "direct_absorption_at_589_nm_per_μm": 1.3, "efficiency_of_an_ideal_solar_cell_0.5_μm_thick_by_direct_absorption_percent": 11.3}, "ground_state": {"method": "r²SCAN+rVV10", "program": "dft", "energy_above_hull_meV_per_atom": 94, "magnetic_order": "antiferromagnetic", "kind_of_order_is_decided_in_this_method": false}, "notes_on_the_results": {"notes": ["Spin–orbit coupling may take much of r²SCAN+rVV10's gap, so this spectrum, which lacks it, may be far from the real one.", "Every transition is moved up by 0.39 eV, which makes the least direct gap 0.69 eV, as in HSE06. That is also its band gap.", "The transition across r²SCAN+rVV10's least direct gap is weak: its Kane energy 2|p|²/m is 0.03 eV, as a mean over polarisations (0.05 across c and 0.00 along c). No transition at that point up to 3.0 eV higher has a mean Kane energy of 1 eV. But absorption is strong just above that gap, so the transition across the least direct gap doesn't describe the edge.", "Some polarisation reaches 1 per μm at 0.69 eV, but from 2.17 to 2.85 eV none does, and only at 4.41 eV do they all. By axis, it is first reached at 0.69 eV across c and 2.08 eV along c. In between, the strongest absorption falls back to 0.03 per μm, at 0.81 eV.", "Up to 8 eV, the mean ε₂, smoothed by 0.1 eV, has peaks of 7.2 at 0.7 eV and 0.44 at 4.0 eV.", "Light of 589 nm lies above the direct gap, so the index there is the real part of a complex one, which we haven't tested and which can change fast with the wavelength. The mean index rises by 0.0718 from 656 to 486 nm, for an Abbe number of 11.0, which doesn't count, since the crystal absorbs at or near those wavelengths.", "The mean indices, the absorption, its onsets and the efficiency are from n and k averaged over the three principal polarisations, whose permittivities are the eigenvalues of the complex tensor. The electronic permittivity is the mean of those eigenvalues in the static limit, and so needn't be the mean index squared. At 589 nm the three polarisations have indices of 1.65, 1.83 and 1.90, and coefficients 4πk/λ of 0.65, 0.06 and 3.3 per μm. The calculated state has less symmetry than the space group, so the principal polarisations aren't those that the space group singles out, and this spectrum is that of one domain. A figure across c is from ε averaged over that plane. The onsets that are given for single polarisations are for linear ones, which needn't be these. Where the polarisations differ much, a real film or powder can be far from their mean, depending on its grains' size and orientation.", "Sunlight (AM1.5G) offers 60.9 mA/cm² above the band gap of 0.69 eV, of which a film 500 nm thick on a mirror, with no reflection at its front, absorbs 30.8. With only the radiative loss of a perfect absorber with that gap, a film's efficiency would be 11.3%. That is as uncertain as the absorption near the edge.", "At photon energies where a polarisation has a negative ε₁ and an ε₂ under 0.05, it reflects light and hardly absorbs it, so its k counts as zero in the absorption, the onsets and the efficiency. Part of the solar current comes from photon energies at which a polarisation has a negative ε₁, and a flat face would reflect over 90% of its light. Leaving those k out would lower the efficiency from 11.3 to 9.6%.", "The shift exceeds the gap that it corrects, so the strength of the absorption near the edge is uncertain. Where that absorption is strong, the index is uncertain too, even at long wavelengths. In a magnet one shift for all transitions is crude, and those within an ion's own shell, which colour many such crystals, are missing. Its magnetic order, with its orbitals, has less symmetry than the given structure, and so adds to any difference between polarisations. Domains, or warmth, would average that part out. With Cm, spin–orbit coupling could lower the edge by anything from almost nothing to about 1.2 eV, and no value from this spectrum is corrected for that. If p, d or f levels of Cm form a band edge, spin–orbit coupling mixes them, which can brighten a weak or forbidden transition, though not one that parity forbids, and can shrink the spread between polarisations. r²SCAN+rVV10 misplaces the f levels of Cm, so the transitions from or to them are unreliable.", "The order of its spins splits polarisations that the given structure makes alike, so the spread of the onsets is unsure, and the birefringence may owe something to that order.", "The remaining notes are on the crystal's structure and ground state.", "In its magnetic order, a distortion strains the crystal by up to 1.3% and shifts atoms by up to 0.06 Å, which is averaged out in the structure that is given.", "In r²SCAN+rVV10, a gap as narrow as this crystal's is often half the real one, or less."]}, "run_times": {"this_property": ["HSE06 single point with band energies, 3 runs (18 atoms, 12 k-points, spin-polarised): from 6.4 min (bands at 7 k-points) to 15 min (bands at 5 k-points) on 32 vCPUs (Intel Xeon), summing to 30 min.", "PBEsol+U single point, 2 runs (18 atoms, 4 k-points, spin-polarised): 21 to 24 s each on 4 vCPUs (Intel Xeon).", "PBEsol+U search for the lowest filling of the orbitals (18 atoms, 4 k-points, spin-polarised, light settings): 20 s on 4 vCPUs (Intel Xeon).", "r²SCAN+rVV10 single point with independent-particle optics, 2 runs (18 atoms, 72 k-points, spin-polarised): 50 s (1 k-point for the optics, 74 empty bands) and 42 min (171 empty bands, k·p interpolation between the k-points) on 16 vCPUs.", "Together these used 28 vCPU-hours."]}}